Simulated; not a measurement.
{"formula": "Co2RuIr", "space_group": "I-4m2", "property": "relaxed structure and formation energy", "method": {"name": "r²SCAN", "program": "dft", "known_error": "On magnetic metals in our tests, it missed measured formation enthalpies by 0.08 eV per atom and volumes by 2% on average. Its competing phases and elements may have used any of our builds. Put on one zero, their energies agreed within 0.13 meV per atom in nine of ten, but about one magnetic run in fifty ended in another state."}, "notes": ["A learned potential took the relaxation's first steps, and DFT finished it. No distortion of lower symmetry was looked for, except any that an order of spins or orbitals brings, so the crystal may be unstable against one.", "The values with spin–orbit coupling rest on a further run, with no atom moved and the spins started along c. All the others leave it out.", "The hull is built from a list of measured and predicted phases of these elements, in the same method. Most of those were relaxed by a learned potential and then loosely by DFT, which in a few left the potential's cell as it was.", "In our tests the cohesive energies of 22 transition metals missed by 0.4 eV per atom on average, and a compound carries its elements' errors in proportion.", "The states at the Fermi level are averaged over about 0.1 eV.", "A label such as Co1 counts that element's sites, in the structure's order.", "The formation energy is relative to ferromagnetic fcc Co (lower in r²SCAN than its usual form), hcp Ru and fcc Ir.", "Our list of phases has no other structure of this formula, so none was compared.", "r²SCAN puts the magnetic metals Cr, Fe and Co too low in energy beside many of their compounds, so one that has been made can seem unstable, most of all where that element is among its competing phases. In our tests, the formation energies of CoSb, Co₂P, Zr₂Co, HfCo₂, FeGe, FeSi and Cr₃Si lay about 0.1 to 0.2 eV per atom above measured ones, but those of Pt's alloys with Cr or Fe (CrPt₃, FePt, FePt₃ and Fe₃Pt) lay about as far below.", "r²SCAN can give a metal moments that are too large, or that the real one lacks, and can choose the wrong order."], "structure": {"cell": {"a": 3.66, "c": 7.452}, "sites": [["Co", "2a", 0, 0, 0], ["Co", "2c", 0, 0.5, 0.25], ["Ru", "2b", 0, 0, 0.5], ["Ir", "2d", 0, 0.5, 0.75]], "relaxed_in": "r²SCAN", "before_relaxation": {"source": "a calculated one from the Alexandria database", "space_group": "I-4m2", "cell": {"a": 3.652, "c": 7.497}, "sites": [["Co", "2a", 0, 0, 0], ["Co", "2c", 0, 0.5, 0.25], ["Ru", "2b", 0, 0, 0.5], ["Ir", "2d", 0, 0.5, 0.75]]}}, "values": {"formation_energy_eV_per_atom": 0.118, "energy_above_hull_meV_per_atom": 144, "cohesive_energy_eV_per_atom": 5.6, "band_gap_eV": 0.0, "states_at_fermi_level_per_eV_per_atom": 1.14, "unenhanced_sommerfeld_coefficient_mJ_per_K2_per_mol_of_atoms": 2.68, "density_g_per_cm3": 13.68, "volume_Å3_per_atom": 12.48, "magnetic_order": "ferromagnetic", "kind_of_order_is_decided_in_this_method": true, "net_moment_μB_per_formula_unit": 4.09, "formation_energy_with_spin_orbit_eV_per_atom": 0.112, "band_gap_with_spin_orbit_eV": 0.0, "states_at_fermi_level_with_spin_orbit_per_eV_per_atom": 1.14, "dimensions_of_bonding": 3, "is_polar": false, "nearest_neighbours_Å": {"Co–Ir": 2.59, "Co–Ru": 2.59}, "neighbours": {"Co1": "4 Ru at 2.59 Å, 4 Co at 2.61 Å and 4 Ir at 2.61 Å [cuboctahedron]", "Co2": "4 Ir at 2.59 Å, 4 Co at 2.61 Å and 4 Ru at 2.61 Å [cuboctahedron]", "Ru": "8 Co (4 at 2.59 and 4 at 2.61 Å) and 4 Ir at 2.61 Å [cuboctahedron]", "Ir": "8 Co (4 at 2.59 and 4 at 2.61 Å) and 4 Ru at 2.61 Å [cuboctahedron]"}, "shortest_distances_of_other_pairs_Å": {"Ru–Ru": 3.66, "Ir–Ir": 3.66}, "lowest_mixture_of_other_formulas": [{"formula": "RuIr", "space_group": "Pmma", "share_of_atoms": 0.5, "formation_energy_eV_per_atom": -0.052, "structure_is_from": "our own calculations"}, {"formula": "Co", "share_of_atoms": 0.5}], "energy_above_that_mixture_meV_per_atom": 144}, "run_times": {"relaxation_and_ground_state": ["The learned potential PET-OMat, first guess at the structure, which DFT may not use (4 atoms): 8 s on 4 vCPUs (Intel Xeon).", "r²SCAN single point, 8 runs: from 7 s (4 atoms, 864 k-points, light settings) to 48 s (16 atoms, 216 k-points, spin-polarised, light settings) on 4 vCPUs (AMD EPYC), summing to 2.4 min.", "r²SCAN single point, 8 runs (spin-polarised): from 11 s (8 atoms, 512 k-points, light settings) to 1.7 min (16 atoms, 1,200 k-points) on 16 vCPUs, summing to 4.5 min.", "r²SCAN relaxation (4 atoms, 800 k-points, spin-polarised, 7 steps): 30 s on 4 vCPUs (AMD EPYC).", "r²SCAN relaxation, 5 runs (spin-polarised): from 17 s (8 atoms, 400 k-points, 5 steps) to 33 s (16 atoms, 192 k-points, 5 steps) on 16 vCPUs (AMD EPYC), summing to 2.1 min.", "r²SCAN single point (4 atoms, 864 k-points, spin-polarised, light settings): 1.8 min on 4 vCPUs (AMD EPYC).", "r²SCAN single point with band energies (4 atoms, 4,800 k-points, bands at 336 k-points, spin-polarised): 22 s on 16 vCPUs (AMD EPYC).", "r²SCAN single point with density of states (4 atoms, 3,456 k-points, spin-polarised): 18 s on 16 vCPUs (AMD EPYC).", "r²SCAN+SOC single point with density of states (4 atoms, 3,456 k-points): 35 s on 16 vCPUs (AMD EPYC).", "Together these used 2.4 vCPU-hours."]}}